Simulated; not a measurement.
{"formula": "SrCaSn", "space_group": "Pnma", "property": "point defect", "of": {"defect": "Li on Sr's site"}, "method": {"name": "DD-RSH-CAM supercell at one k-point, with the atoms held where r²SCAN left them after a search in PBEsol, and corrected for its size", "program": "VASP 6.6.1, with our DFT code for the band gap and the permittivities, and pydefect 0.10.1 for the correction", "known_error": "Four deep acceptors' levels were 0.4 to 1.2 eV deeper than measured."}, "notes": ["Charges from +1 to −1 were calculated, in a supercell of 48 atoms whose images lie 12.8 Å apart. There, at one mean-value k-point, away from Γ, VASP relaxed eight defect structures with PBEsol, and then, with r²SCAN, the best at each charge that the defect held. A relaxation stops, often at its first step in the second functional, once it is predicted to gain under 4 meV more in the first or 8 meV in the second, and that gain is counted. One that runs out of steps may have up to 50 meV left. The size correction (after Kumagai and Oba) uses a static permittivity of 22 to 23 by axis.", "Only the nearest neighbours are listed, so longer bonds may be left out.", "A shallow level's depth isn't the hybrid's own, since the model takes its mass and permittivity from the study in r²SCAN."], "caution": "Some of these results are doubtful; see the notes after them.", "values": {"host_band_gap_eV": 0.61, "stable_charges": [0, -1], "transition_levels": [{"charges": "0/-1", "above_valence_band_eV": 0.01, "below_conduction_band_eV": 0.6, "kind": "shallow acceptor"}]}, "structure": {"cell": {"a": 8.455, "b": 5.17, "c": 9.609}, "sites": [["Sr", "4c", 0.0211, 0.25, 0.1821], ["Ca", "4c", 0.1488, 0.25, 0.5714], ["Sn", "4c", 0.2652, 0.25, 0.8916]], "relaxed_in": "r²SCAN", "starting_structure": "a measured one from the Crystallography Open Database"}, "ground_state": {"method": "r²SCAN", "program": "our DFT code", "energy_above_hull_meV_per_atom": 0, "magnetic_order": "none"}, "notes_on_the_results": {"notes": ["VASP then ran DD-RSH-CAM on two of the defect's structures and on the perfect cell, with the atoms held. Those are the states that were stable in r²SCAN or might become so, and the hybrid hasn't tested any other charge. The valence-band top is the perfect cell's highest level, moved by r²SCAN's step from its k-point to the true top, and the gap of 0.6 eV is DD-RSH-CAM's by our DFT code. These values leave out spin–orbit coupling, which narrows the ground state's gap by 0.04 eV. DD-RSH-CAM's share of exact exchange falls from 100% at short range to 8% at long range, which is the inverse of the crystal's electronic permittivity, and is half way between at 0.4 Å.", "As the Fermi level rises through the gap, the defect's charge goes from 0 to −1. (0/−1) is shallow: no deeper state of its hole was found, and a hydrogen-like model with a calculated band mass of 0.45 free-electron masses binds it by roughly 0.012 eV. No positive state was found to be stable in the gap.", "Counting from the valence-band top, the study from r²SCAN's energies, in HSE06's gap of 0.7 eV, has (0/−1) shallow, about 0.012 eV from the valence-band top by a hydrogen-like model.", "At a charge of −1, it has 3 Sn at 3.12 to 3.65 Å and 5 Ca at 3.69 to 3.92 Å, where Sr had 5 Sn at 3.47 to 3.74 Å and 6 Ca at 3.79 to 3.98 Å (of which 1 Ca is now 4.19 Å away and 2 Sn are now 4.04 to 4.11 Å away), and lies 0.4 Å off the site.", "In DD-RSH-CAM some of the charge is in a band at a charge of 0, so that state is left out.", "These further numbers aren't settled. A state at a charge of 0 isn't counted, since some of the charge is in a band. If it is counted, then by DD-RSH-CAM's own states, at 0 and −1, (0/−1) lies 0.15 eV above the valence-band top. The energy of so spread a hole depends on the cell. At its one k-point, the perfect crystal's highest filled level lies 0.08 eV below the valence-band top, and the hole gains up to 0.12 eV by exchange with itself.", "The remaining notes are on the crystal's structure and ground state.", "At its size, the gap in r²SCAN is typically 20 to 40% too narrow, by our tests, and can be under half the real one."]}, "run_times": {"this_property": ["Our DFT code, r²SCAN DFPT permittivity and Born charges with their ground state (12 atoms, 90 k-points, further k-points of its own for the field's response): 88 s on 16 vCPUs (AMD EPYC).", "Our DFT code, RPA@r²SCAN dielectric matrix at one q-point with its ground state (12 atoms, 2 k-points, 1,752 empty bands, 150 eV screening cutoff): 1.7 min on 16 vCPUs (Intel Xeon).", "Our DFT code, DD-RSH-CAM single point (12 atoms, 54 k-points): 92 s on 32 vCPUs (Intel Xeon).", "Our DFT code, DD-RSH-CAM's screened stand-in single point with band energies (12 atoms, 54 k-points, bands at 4 k-points): 1.9 min on 32 vCPUs (AMD EPYC).", "Our DFT code, r²SCAN single point, 2 runs (12 atoms): 11 s (24 k-points) and 19 s (90 k-points) on 4 vCPUs (AMD EPYC).", "Our DFT code, HSE06 single point with band energies (12 atoms, 54 k-points, bands at 4 k-points): 2.5 min on 32 vCPUs (AMD EPYC).", "Our DFT code, r²SCAN single point with band energies (12 atoms, 54 k-points, bands at 4 k-points): 13 s on 4 vCPUs (AMD EPYC).", "Our DFT code, r²SCAN DFPT Γ-point phonons, permittivity and Born charges with their ground state (12 atoms, 90 k-points, further k-points of its own for the field's response): 2.3 min on 16 vCPUs (AMD EPYC).", "pydefect, finite-size charge corrections, 8 runs: 2 to 4 s each on 4 vCPUs (AMD EPYC), summing to 19 s.", "Its runs, timed or not, include those on the perfect crystal, and the semilocal search for the defect's structures."]}}